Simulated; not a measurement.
{"formula": "BaSr3O4", "space_group": "Cmmm", "property": "point defect", "of": {"defect": "V on Sr's site", "site": ["Sr", "2b", 0.5, 0, 0]}, "method": {"name": "r²SCAN supercell at one k-point, searched from several starting structures in PBEsol, relaxed in VASP, given its energies by single points in our DFT code, corrected for its size, and set against HSE06's band edges", "program": "VASP 6.6.1 for the supercells' structures, with our DFT code for their energies, our DFT code for the band edges and the permittivity, and pydefect 0.10.1 for the correction", "known_error": "Twenty-nine levels of Ti to Cu, nearly all in tetrahedral semiconductors, were 0.2 eV from measured ones on average, but both in gaps of over 3.5 eV were 0.8 too high; formation energies were 0.5 eV off for Schottky and Frenkel pairs, nearly all in halides, and a like calculation of neutral oxygen vacancies was 0.8 eV off. All those tests but the oxygen vacancies' had VASP's energies for the supercells, and not our DFT code's. The cells weren't relaxed again in our DFT code, which would usually change the energies only slightly. A capture's relaxation and emission peak are more sensitive to that."}, "notes": ["Where V has a partly filled d or f shell, its levels are less sure, since r²SCAN misplaces such a shell.", "The remaining notes are on the crystal's structure and ground state.", "The gap in r²SCAN is typically 20 to 30% too narrow, by our tests."], "caution": "Some of these results are doubtful; see the notes after them.", "structure": {"cell": {"a": 7.45, "b": 10.521, "c": 3.715}, "sites": [["Ba", "2a", 0, 0, 0], ["Sr", "2b", 0.5, 0, 0], ["Sr", "4f", 0.25, 0.25, 0.5], ["O", "4h", 0.261, 0, 0.5], ["O", "4i", 0, 0.255, 0]], "relaxed_in": "r²SCAN", "starting_structure": "a calculated one from the Alexandria database"}, "values": {"host_band_gap_eV": 4.17, "stable_charges": [3, 2, 1, 0], "transition_levels": [{"charges": "+3/+2", "above_valence_band_eV": 2.04, "below_conduction_band_eV": 2.12}, {"charges": "+2/+1", "above_valence_band_eV": 2.97, "below_conduction_band_eV": 1.2}, {"charges": "+1/0", "above_valence_band_eV": 3.35, "below_conduction_band_eV": 0.81}], "formation_energy_with_fermi_level_at_valence_band_top_eV": {"+3": -6.45, "+2": -4.41, "+1": -1.44, "0": 1.91}, "formation_energy_with_fermi_level_in_mid_gap_eV": -0.24, "growth_for_these_energies": {"favours_the_defect": "most", "chemical_potentials_from_elements_at_0_K_eV": {"V": 0.0, "Sr": -0.96}, "in_equilibrium_with": ["the phases into which the crystal would decompose, in its place", "elemental V", "solid BaO from the Materials Project", "solid SrO from the Materials Project", "solid Ba₃VO₅ (structure by analogy)"]}, "unpaired_electrons": {"+3": 0, "+2": 1, "+1": 2, "0": 3}, "capture_of_a_carrier": {"charge_before": 3, "captures": "electron", "zero_phonon_line_eV": 2.12, "relaxation_energy_eV": 1.33, "mean_phonon_energy_meV": 75, "huang_rhys_factor": 17.7, "classical_barrier_to_nonradiative_capture_eV": 0.12, "emission_peak_if_radiative_eV": 0.8, "emission_width_at_300_K_eV": 0.78}}, "ground_state": {"method": "r²SCAN", "program": "our DFT code", "energy_above_hull_meV_per_atom": 26, "magnetic_order": "none"}, "notes_on_the_results": {"notes": ["Charges from +3 to −1 were calculated, in a supercell of 48 atoms whose images lie 9.8 Å apart. There, at one mean-value k-point, away from Γ, VASP relaxed 28 defect structures with PBEsol, and then, with r²SCAN, the best at each charge that the defect held. A relaxation stops, often at its first step in the second functional, once it is predicted to gain under 4 meV more in the first or 8 meV in the second, and that gain is counted. One that runs out of steps may have up to 50 meV left. The size correction (after Kumagai and Oba) uses a static permittivity of 23 to 25 by axis. Of two sites it is on the one that is lowest at a charge of +3, by 0.46 eV in PBEsol. Its other charges were started only there, and on another site its levels may differ.", "Aligned by the mean electrostatic potential, HSE06's valence-band top lies 0.75 eV below r²SCAN's, and its conduction-band bottom 0.30 eV above r²SCAN's, whose gap is 3.12 eV with the supercell's settings. Unless it is said below, a deep level stays put while those edges move, so its depth changes by that edge's shift.", "The formation energies and levels are from single points in our DFT code with r²SCAN, at the same k-point, on the structures that VASP relaxed: the perfect cell's and the defect's at charges of +3, +2, +1 and 0. The elements' energies are our DFT code's too, as the chemical potentials are. The structures, the spins, the orbitals that decide which states count and the relaxation that follows a capture are VASP's. So are r²SCAN's own gap and band edges above. Any other structure's energy is VASP's, plus the two codes' difference at the nearest of those charges.", "At a charge of +3, it has 4 O at 1.75 Å, where Sr had 6 O at 2.57 Å (of which 2 O are now 3.35 to 3.40 Å away), and lies 0.6 Å off the site, and 2 O atoms have moved 0.9 to 1.0 Å towards the defect's site. At a charge of +2, with one unpaired electron and 90% of the atoms' spin on one V, it has 4 O at 1.83 to 1.86 Å, where Sr had 6 O at 2.57 Å (of which 2 O are now 3.28 to 3.31 Å away), and lies 0.6 Å off the site, and 2 O atoms have moved 0.8 Å towards the defect's site. At a charge of +1, with two unpaired electrons and 97% of the atoms' spin on one V, it has 4 O at 1.94 to 2.03 Å, where Sr had 6 O at 2.57 Å (of which 2 O are now 3.12 Å away), and lies 0.4 Å off the site. At a charge of 0, with three unpaired electrons and 98% of the atoms' spin on one V, it has 6 O at 2.25 to 2.63 Å, where Sr had 6 O at 2.57 Å.", "These energies put the crystal 26 meV per atom above its competing phases of other formulas, which is within the functional's error, so it is taken as level with them, which narrows the chemical potentials' range or fixes them.", "At a charge of +3 the defect can capture an electron from the conduction-band bottom, which frees 2.12 eV. The atoms then move, by 2.3 amu^½ Å in mass-weighted distance, and give 1.33 eV to phonons, so the emission peaks at 0.80 eV. Of that relaxation, 0.55 eV is the correction for the cell's size, mostly for the ions' polarisation beyond it. The motion and its forces are only those within the cell. By the forces that set off that motion, the phonons' mean energy is 75 meV, and so the Huang–Rhys factor is 18. That makes the band 0.74 eV wide at half its height in the cold, and 0.78 eV at 300 K. The two states' parabolas cross 0.12 eV up, which is the classical barrier to capture without light. Any error in HSE06's gap passes into these energies. Stiff modes rule the phonons' mean energy, so the Huang–Rhys factor is a lower bound. This isn't the light of a transition within V's own d or f shells, which wasn't calculated. In our tests in GaN, this method's emission peaks were 0.15 to 0.9 eV too low.", "O₂ is taken as no richer than at 1000 K and 1 bar, and all else is at 0 K. With the Fermi level less than 2.20 eV above the valence-band top its energy is below zero, so it would form until it had pushed the Fermi level back.", "Only the nearest neighbours are listed, so longer bonds may be left out. HSE06 often makes so wide a gap too narrow, by a few tenths of an eV or, in the widest, by over 2 eV, so levels may lie further from one edge or both than is given, and one just inside the true gap may be missed. The edges' error also passes into the formation energies of charged states, and of those with a shallow or localised carrier.", "The remaining notes are on the crystal's structure and ground state.", "Learned potentials relaxed some other structures of this formula and put them higher, and DFT didn't calculate them, so one may still be lower."]}, "run_times": {"this_property": ["Our DFT code, r²SCAN single point (8 atoms, 54 k-points): 6 s on 4 vCPUs (AMD EPYC).", "Our DFT code, HSE06 single point with band energies (8 atoms, 45 k-points, bands at 3 k-points): 23 s on 16 vCPUs (AMD EPYC).", "Our DFT code, r²SCAN single point with band energies (8 atoms, 128 k-points, bands at 4 k-points): 5 s on 4 vCPUs (AMD EPYC).", "Our DFT code, r²SCAN DFPT Γ-point phonons, permittivity and Born charges with their ground state (8 atoms, 54 k-points, further k-points of its own for the field's response): 15 s on 16 vCPUs (AMD EPYC).", "pydefect, finite-size charge corrections, 30 runs: 2 to 3 s each on 4 vCPUs (AMD EPYC), summing to 65 s.", "Our DFT code, r²SCAN single point, 5 runs (48 atoms, 1 k-point): from 14 s (charged cell) to 45 s (spin-polarised, charged cell) on 4 vCPUs (Intel Xeon), summing to 2.7 min.", "Its runs, timed or not, include those on the perfect crystal, and any on an element, but not those behind its hull of competing phases."]}}